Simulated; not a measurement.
{"formula": "BaAl4O7", "space_group": "Pnma", "property": "Raman spectrum", "method": {"name": "harmonic modes at Γ, from force constants, Born charges and Raman tensors by perturbation theory in r²SCAN, with Placzek's formula for a powder's areas at 532 nm and 300 K, off resonance", "program": "The DFT code, with our own scripts for the modes, their symmetries and their areas", "known_error": "In our tests on 40 insulators, half of 110 measured Raman lines were met within 1.4%, and nine in ten within 7%; the line of largest area was the one that is measured strongest in 8 of 10 crystals (whose spectra we took from memory), and no efficiency was set against a measured one."}, "notes": ["Strongest means of largest area. Widths aren't calculated, and a narrow line may stand taller.", "Only a few kinds of bond are examined in naming a mode's motion, so it may also stretch others.", "The remaining notes are on the crystal's structure and ground state.", "The gap in r²SCAN is typically 20 to 30% too narrow, by our tests."], "caution": "Some of these results are doubtful; see the notes after them.", "values": {"lines_allowed_by_symmetry": 72, "strongest_line_cm-1": 54, "strongest_line_percent_of_area": 17, "strongest_line_efficiency_1e-9_per_cm_per_sr": 19, "total_efficiency_1e-9_per_cm_per_sr": 110, "lines": [{"frequency_cm-1": 43, "symmetry": "Ag", "area_percent_of_strongest": null, "kinetic_energy_and_motion": "Ba 97%"}, {"frequency_cm-1": 45, "symmetry": "B2g", "area_percent_of_strongest": null, "kinetic_energy_and_motion": "Ba 97%"}, {"frequency_cm-1": 54, "symmetry": "Ag", "area_percent_of_strongest": 100, "kinetic_energy_and_motion": "Ba 99%"}, {"frequency_cm-1": 59, "symmetry": "B3g", "area_percent_of_strongest": "<1", "kinetic_energy_and_motion": "Ba 96%"}, {"frequency_cm-1": 69, "symmetry": "B1g", "area_percent_of_strongest": 2, "kinetic_energy_and_motion": "O 75%, Al 21%"}, {"frequency_cm-1": 80, "symmetry": "B2g", "area_percent_of_strongest": "<1", "kinetic_energy_and_motion": "Ba 95%"}, {"frequency_cm-1": 88, "symmetry": "Ag", "area_percent_of_strongest": 29, "kinetic_energy_and_motion": "O 72%, Al 28%"}, {"frequency_cm-1": 99, "symmetry": "B1g", "area_percent_of_strongest": 4, "kinetic_energy_and_motion": "Ba 92%"}, {"frequency_cm-1": 101, "symmetry": "B3g", "area_percent_of_strongest": 22, "kinetic_energy_and_motion": "O 58%, Al 40%"}, {"frequency_cm-1": 114, "symmetry": "Ag", "area_percent_of_strongest": 3, "kinetic_energy_and_motion": "O 70%, Al 28%"}, {"frequency_cm-1": 134, "symmetry": "B2g", "area_percent_of_strongest": "<1", "kinetic_energy_and_motion": "O 60%, Al 37%"}, {"frequency_cm-1": 135, "symmetry": "B2g", "area_percent_of_strongest": 13, "kinetic_energy_and_motion": "O 74%, Al 24%"}, {"frequency_cm-1": 137, "symmetry": "B1g", "area_percent_of_strongest": 2, "kinetic_energy_and_motion": "O 62%, Al 37%"}, {"frequency_cm-1": 150, "symmetry": "B3g", "area_percent_of_strongest": 15, "kinetic_energy_and_motion": "O 74%, Al 25%"}, {"frequency_cm-1": 151, "symmetry": "Ag", "area_percent_of_strongest": 10, "kinetic_energy_and_motion": "O 75%, Al 24%"}, {"frequency_cm-1": 160, "symmetry": "B1g", "area_percent_of_strongest": 36, "kinetic_energy_and_motion": "O 77%, Al 22%"}, {"frequency_cm-1": 184, "symmetry": "B2g", "area_percent_of_strongest": "<1", "kinetic_energy_and_motion": "O 69%, Al 31%"}, {"frequency_cm-1": 201, "symmetry": "B3g", "area_percent_of_strongest": 8, "kinetic_energy_and_motion": "O 71%, Al 29%"}, {"frequency_cm-1": 212, "symmetry": "Ag", "area_percent_of_strongest": "<1", "kinetic_energy_and_motion": "O 68%, Al 32%"}, {"frequency_cm-1": 218, "symmetry": "B3g", "area_percent_of_strongest": "<1", "kinetic_energy_and_motion": "Al 56%, O 44%"}, {"frequency_cm-1": 225, "symmetry": "B2g", "area_percent_of_strongest": 7, "kinetic_energy_and_motion": "O 56%, Al 42%"}, {"frequency_cm-1": 250, "symmetry": "B1g", "area_percent_of_strongest": 2, "kinetic_energy_and_motion": "Al 52%, O 48%"}, {"frequency_cm-1": 255, "symmetry": "B2g", "area_percent_of_strongest": 2, "kinetic_energy_and_motion": "O 85%"}, {"frequency_cm-1": 267, "symmetry": "B3g", "area_percent_of_strongest": 2, "kinetic_energy_and_motion": "O 78%, Al 22%"}, {"frequency_cm-1": 268, "symmetry": "Ag", "area_percent_of_strongest": 22, "kinetic_energy_and_motion": "O 70%, Al 30%"}, {"frequency_cm-1": 285, "symmetry": "B1g", "area_percent_of_strongest": 3, "kinetic_energy_and_motion": "Al 65%, O 35%"}, {"frequency_cm-1": 290, "symmetry": "B2g", "area_percent_of_strongest": 2, "kinetic_energy_and_motion": "O 80%, Al 20%"}, {"frequency_cm-1": 293, "symmetry": "B1g", "area_percent_of_strongest": 2, "kinetic_energy_and_motion": "O 65%, Al 35%"}, {"frequency_cm-1": 293, "symmetry": "Ag", "area_percent_of_strongest": 47, "kinetic_energy_and_motion": "O 79%, Al 21%"}, {"frequency_cm-1": 324, "symmetry": "B3g", "area_percent_of_strongest": "<1", "kinetic_energy_and_motion": "O 52%, Al 48%"}, {"frequency_cm-1": 341, "symmetry": "Ag", "area_percent_of_strongest": "<1", "kinetic_energy_and_motion": "O 73%, Al 26%"}, {"frequency_cm-1": 350, "symmetry": "B1g", "area_percent_of_strongest": "<1", "kinetic_energy_and_motion": "O 64%, Al 36%"}, {"frequency_cm-1": 353, "symmetry": "B3g", "area_percent_of_strongest": "<1", "kinetic_energy_and_motion": "O 55%, Al 45%"}, {"frequency_cm-1": 365, "symmetry": "B2g", "area_percent_of_strongest": 5, "kinetic_energy_and_motion": "O 72%, Al 27%"}, {"frequency_cm-1": 367, "symmetry": "Ag", "area_percent_of_strongest": 70, "kinetic_energy_and_motion": "O 54%, Al 46%"}, {"frequency_cm-1": 387, "symmetry": "B2g", "area_percent_of_strongest": 1, "kinetic_energy_and_motion": "O 57%, Al 43%"}, {"frequency_cm-1": 416, "symmetry": "B1g", "area_percent_of_strongest": "<1", "kinetic_energy_and_motion": "Al 55%, O 45%"}, {"frequency_cm-1": 422, "symmetry": "B2g", "area_percent_of_strongest": "<1", "kinetic_energy_and_motion": "O 74%, Al 26%"}, {"frequency_cm-1": 425, "symmetry": "Ag", "area_percent_of_strongest": 33, "kinetic_energy_and_motion": "O 54%, Al 46%"}, {"frequency_cm-1": 452, "symmetry": "Ag", "area_percent_of_strongest": 27, "kinetic_energy_and_motion": "O 61%, Al 39%"}, {"frequency_cm-1": 463, "symmetry": "B1g", "area_percent_of_strongest": "<1", "kinetic_energy_and_motion": "O 70%, Al 30%"}, {"frequency_cm-1": 468, "symmetry": "B3g", "area_percent_of_strongest": "<1", "kinetic_energy_and_motion": "O 66%, Al 34%"}, {"frequency_cm-1": 495, "symmetry": "B3g", "area_percent_of_strongest": 4, "kinetic_energy_and_motion": "O 70%, Al 30%"}, {"frequency_cm-1": 499, "symmetry": "B2g", "area_percent_of_strongest": 1, "kinetic_energy_and_motion": "O 71%, Al 29%"}, {"frequency_cm-1": 585, "symmetry": "B3g", "area_percent_of_strongest": "<1", "kinetic_energy_and_motion": "Al 83%, O 17%"}, {"frequency_cm-1": 595, "symmetry": "Ag", "area_percent_of_strongest": 57, "kinetic_energy_and_motion": "O 55%, Al 45%"}, {"frequency_cm-1": 601, "symmetry": "B2g", "area_percent_of_strongest": "<1", "kinetic_energy_and_motion": "Al 82%, O 18%"}, {"frequency_cm-1": 604, "symmetry": "B1g", "area_percent_of_strongest": "<1", "kinetic_energy_and_motion": "Al 60%, O 40%; stretches Al–O"}, {"frequency_cm-1": 654, "symmetry": "Ag", "area_percent_of_strongest": "<1", "kinetic_energy_and_motion": "Al 59%, O 41%; stretches Al–O"}, {"frequency_cm-1": 658, "symmetry": "B2g", "area_percent_of_strongest": "<1", "kinetic_energy_and_motion": "Al 62%, O 38%; stretches Al–O"}, {"frequency_cm-1": 672, "symmetry": "B1g", "area_percent_of_strongest": 1, "kinetic_energy_and_motion": "Al 71%, O 29%; stretches Al–O"}, {"frequency_cm-1": 690, "symmetry": "Ag", "area_percent_of_strongest": "<1", "kinetic_energy_and_motion": "Al 73%, O 27%; stretches Al–O"}, {"frequency_cm-1": 692, "symmetry": "B3g", "area_percent_of_strongest": "<1", "kinetic_energy_and_motion": "Al 69%, O 31%; stretches Al–O"}, {"frequency_cm-1": 725, "symmetry": "B2g", "area_percent_of_strongest": 1, "kinetic_energy_and_motion": "O 53%, Al 47%; stretches Al–O"}, {"frequency_cm-1": 726, "symmetry": "B1g", "area_percent_of_strongest": 1, "kinetic_energy_and_motion": "O 75%, Al 25%; stretches Al–O"}, {"frequency_cm-1": 736, "symmetry": "Ag", "area_percent_of_strongest": 10, "kinetic_energy_and_motion": "O 69%, Al 31%; stretches Al–O"}, {"frequency_cm-1": 753, "symmetry": "B3g", "area_percent_of_strongest": "<1", "kinetic_energy_and_motion": "O 78%, Al 22%; stretches Al–O"}, {"frequency_cm-1": 758, "symmetry": "B1g", "area_percent_of_strongest": "<1", "kinetic_energy_and_motion": "O 78%, Al 22%; stretches Al–O"}, {"frequency_cm-1": 758, "symmetry": "Ag", "area_percent_of_strongest": 5, "kinetic_energy_and_motion": "O 78%, Al 22%; stretches Al–O"}, {"frequency_cm-1": 768, "symmetry": "B2g", "area_percent_of_strongest": 1, "kinetic_energy_and_motion": "O 74%, Al 26%; stretches Al–O"}, {"frequency_cm-1": 787, "symmetry": "B3g", "area_percent_of_strongest": 3, "kinetic_energy_and_motion": "O 74%, Al 26%; stretches Al–O"}, {"frequency_cm-1": 823, "symmetry": "B2g", "area_percent_of_strongest": 6, "kinetic_energy_and_motion": "O 67%, Al 33%; stretches Al–O"}, {"frequency_cm-1": 842, "symmetry": "B1g", "area_percent_of_strongest": "<1", "kinetic_energy_and_motion": "O 91%; stretches Al–O"}, {"frequency_cm-1": 845, "symmetry": "B3g", "area_percent_of_strongest": "<1", "kinetic_energy_and_motion": "O 88%; stretches Al–O"}, {"frequency_cm-1": 867, "symmetry": "Ag", "area_percent_of_strongest": 5, "kinetic_energy_and_motion": "O 78%, Al 22%; stretches Al–O"}, {"frequency_cm-1": 870, "symmetry": "B2g", "area_percent_of_strongest": "<1", "kinetic_energy_and_motion": "O 73%, Al 27%; stretches Al–O"}, {"frequency_cm-1": 880, "symmetry": "B1g", "area_percent_of_strongest": 1, "kinetic_energy_and_motion": "O 70%, Al 30%; stretches Al–O"}, {"frequency_cm-1": 883, "symmetry": "B3g", "area_percent_of_strongest": "<1", "kinetic_energy_and_motion": "O 72%, Al 28%; stretches Al–O"}, {"frequency_cm-1": 890, "symmetry": "Ag", "area_percent_of_strongest": 4, "kinetic_energy_and_motion": "O 73%, Al 27%; stretches Al–O"}, {"frequency_cm-1": 894, "symmetry": "B2g", "area_percent_of_strongest": "<1", "kinetic_energy_and_motion": "O 75%, Al 25%; stretches Al–O"}, {"frequency_cm-1": 901, "symmetry": "B3g", "area_percent_of_strongest": "<1", "kinetic_energy_and_motion": "O 70%, Al 30%; stretches Al–O"}, {"frequency_cm-1": 934, "symmetry": "B1g", "area_percent_of_strongest": 3, "kinetic_energy_and_motion": "O 70%, Al 30%; stretches Al–O"}], "optical_modes_by_where_symmetry_allows_them": {"Raman": "19Ag + 17B1g + 19B2g + 17B3g", "infrared": "18B1u + 16B2u + 18B3u", "neither Raman nor infrared": "17Au"}, "mean_electronic_permittivity": 2.79}, "structure": {"cell": {"a": 10.264, "b": 12.891, "c": 4.898}, "sites": [["Ba", "4c", 0.1664, 0.25, 0.2266], ["Al", "8d", 0.0922, 0.6319, 0.2937], ["Al", "8d", 0.1569, 0.0016, 0.7997], ["O", "4c", 0.3384, 0.25, 0.7082], ["O", "8d", 0.0693, 0.1162, 0.8024], ["O", "8d", 0.1097, 0.6134, 0.6454], ["O", "8d", 0.1899, 0.5312, 0.1453]], "relaxed_in": "r²SCAN", "starting_structure": "a calculated one from the Materials Project"}, "ground_state": {"method": "r²SCAN", "program": "dft", "energy_above_hull_meV_per_atom": 40, "magnetic_order": "none"}, "notes_on_the_results": {"notes": ["Its lines under 50 cm⁻¹ aren't counted among the strongest, in the shares or in the efficiencies. They lie close to the laser's own line, and their areas go nearly as the inverse square of an unsure frequency. As calculated, and in percent of the strongest line above 50 cm⁻¹, those areas are 19 at 43 and under 1 at 45 cm⁻¹.", "The line at 367 cm⁻¹ is 70% as strong as the strongest, so the calculation's error could make them change places.", "In the vibration at 54 cm⁻¹, with the largest move of an atom taken as 0.1 Å, the first-order changes of length include −0.09 to +0.11 Å for Ba–O (2.88 to 3.45 Å long, and changing most at 3.09).", "A separate calculation of its harmonic spectrum, by frozen waves, found no imaginary mode at its own wavevectors.", "The remaining notes are on the crystal's structure and ground state.", "The crystal's relaxation began in space group Pmc2_1 with 48 atoms in the primitive cell, and ended within 0.03 Å of the higher symmetry of space group Pnma.", "Another structure of this formula, one built by analogy with a form of SrAl₄O₇, in space group C2/c, lies 24 meV per atom below the crystal."]}, "run_times": {"this_property": ["r²SCAN DFPT Γ-point phonons, permittivity and Born charges with their ground state (48 atoms, 16 k-points, further k-points of its own for the field's response): 4.8 min on 16 vCPUs (Intel Xeon).", "r²SCAN DFPT Raman tensors and χ⁽²⁾ with their ground state (48 atoms, 6 k-points, 48-point k-mesh for the density and further k-points of its own for the field's response): 2.1 min on 16 vCPUs (AMD EPYC).", "Together these used 1.8 vCPU-hours."]}}